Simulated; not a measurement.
{"formula": "Li2Mg8Ni", "space_group": "C2/m", "property": "orbital make-up of the electronic states", "method": {"name": "r²SCAN, with Löwdin's projections of the states", "program": "our DFT code", "known_error": "In our tests on 61 crystals, our DFT code and VASP agreed within 0.05 eV on a centre and 1 point on a share nine times in ten, but another choice of orbitals often changes a share by 10 to 60% of itself, and typically moves a centre by 0.1 eV, or by 0.3 for an early metal's d and 0.7 for a metal's p."}, "notes": ["Our DFT code projects the states on free atoms' orbitals, made orthogonal by Löwdin's method, and our own script averages over energy, so counts and shares are approximate.", "A shell's centre is the mean energy of the middle 80% of its filled states, over all its element's atoms, and its marks are the means around their 10% and 90% points. Its count includes its share of the bonds, so a formally empty shell has one too.", "Energies are from the Fermi level, and states are counted down to −12 eV. A shell may have gaps between its marks, so its centre is a mean and needn't be a level. Weight in a distant band can pull a mark far out, and the centre too.", "Densities of states are of both spins, and are converged to about 5%, except beside narrow peaks and in dips. Those at the Fermi level are averaged over about 0.1 eV, so beside a steep edge they take in its tail."], "caution": "Some of these results are doubtful; see the notes after them.", "structure": {"cell": {"a": 15.787, "b": 4.713, "c": 5.801, "beta": 93.01}, "sites": [["Li", "4i", 0.3518, 0, 0.8302], ["Mg", "4i", 0.0862, 0, 0.4085], ["Mg", "4i", 0.162, 0, 0.911], ["Mg", "4i", 0.2793, 0, 0.3649], ["Mg", "4i", 0.4669, 0, 0.2335], ["Ni", "2a", 0, 0, 0]], "relaxed_in": "r²SCAN", "starting_structure": "a calculated one from the Alexandria database"}, "values": {"filled_shells": {"Ni 3d": {"electrons_per_atom": 9.2, "centre_eV": -1.43, "lower_mark_eV": -2.0, "upper_mark_eV": -0.8}}, "states_at_the_fermi_level_per_eV_per_atom": 0.34, "mean_states_per_eV_per_atom_in_ranges_from_the_fermi_level": {"−1.5 to 0 eV": 0.68, "−0.3 to 0 eV": 0.4, "0 to 0.3 eV": 0.27, "0 to 1.5 eV": 0.31}, "shares_at_the_fermi_level_percent": {"Ni 3d": 11, "the rest": 89}, "states_at_the_fermi_level_per_eV_per_atom_of_its_element": {"Ni 3d": 0.41}}, "ground_state": {"method": "r²SCAN", "program": "our DFT code", "energy_above_hull_meV_per_atom": 20, "magnetic_order": "none"}, "notes_on_the_results": {"notes": ["Within 1.5 eV of the Fermi level the density of states, per eV and atom and averaged over about 0.1 eV, is highest (1.59) at −1.45 eV. It stays above half of that from −1.78 to −1.18 eV, which reaches beyond those 1.5 eV. Within 1.5 eV of the Fermi level it is lowest (0.25) at +0.25 eV.", "The rest of the states lies in shells that aren't named, such as most elements' outer s, or in no orbital, as between the atoms. At the Fermi level it is so large that the named shells are a poor description. Most metals' empty p shells aren't projected on, so their neighbours' counts and shares take in part of that weight."]}, "run_times": {"this_property": ["Our DFT code, r²SCAN single point with density of states (11 atoms, 384 k-points, 2,700-point k-mesh for the density of states): 3.2 min on 16 vCPUs (Intel Xeon)."]}}